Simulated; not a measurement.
{"formula": "IrP3O9", "space_group": "Cc", "property": "elastic stiffness", "method": {"name": "r²SCAN, from the stresses under strains of about 1% with the atoms relaxed, at 0 K", "program": "dft", "known_error": "In our tests of r²SCAN on semiconductors and insulators without moments, the bulk modulus was typically 6% from the measured one (167 crystals), and the shear modulus 4%, mostly too high (57)."}, "notes": ["The constants are the independent ones, in Voigt's notation, with x along a and y in the plane of a and b.", "The first three moduli are a polycrystal's, as Hill's means of Reuss's and Voigt's bounds, and they give the sound speeds and the Debye temperature. The hydrostatic bulk modulus is a single crystal's, in the limit of zero pressure. The minimum conductivity is Cahill's estimate of what vibrations alone would carry in the same solid fully disordered, at high temperature, and isn't the crystal's.", "An elastically stable crystal can still have unstable vibrations.", "The values leave out spin–orbit coupling.", "The remaining notes are on the crystal's structure and ground state.", "A real form can lie above another if it is made at high pressure or temperature. DFT can also misrank two forms, as r²SCAN puts rutile above anatase, and hcp Co above bcc.", "In our tests on compounds of Rh, Ir, Pd, Pt or Au with oxygen or a halogen, the gap in r²SCAN was typically 30 to 50% narrower than HSE06's, which may itself be too wide.", "With spin–orbit coupling a gap in r²SCAN is usually too narrow, so it needn't be nearer the real one than the gap without."], "caution": "The crystal's structure or ground state is in some doubt; see the notes after the results.", "structure": {"cell": {"a": 13.118, "b": 19.257, "c": 9.378, "beta": 127.23}, "sites": [["Ir", "4a", 0, 0.0798, 0], ["Ir", "4a", 0.0027, 0.4114, 0.0041], ["Ir", "4a", 0.4793, 0.2561, 0.9684], ["P", "4a", 0.1243, 0.1961, 0.3012], ["P", "4a", 0.1276, 0.1356, 0.8074], ["P", "4a", 0.1447, 0.4746, 0.8384], ["P", "4a", 0.2237, 0.355, 0.7112], ["P", "4a", 0.2506, 0.3131, 0.2552], ["P", "4a", 0.2657, 0.0193, 0.7734], ["P", "4a", 0.3483, 0.1378, 0.6562], ["P", "4a", 0.3518, 0.1965, 0.1561], ["P", "4a", 0.3669, 0.4679, 0.6846], ["O", "4a", 0.0071, 0.2078, 0.2904], ["O", "4a", 0.0198, 0.1123, 0.8094], ["O", "4a", 0.0409, 0.4688, 0.8589], ["O", "4a", 0.0926, 0.1662, 0.6373], ["O", "4a", 0.0984, 0.1675, 0.1338], ["O", "4a", 0.1279, 0.3101, 0.5573], ["O", "4a", 0.1362, 0.3359, 0.0741], ["O", "4a", 0.1359, 0.4659, 0.2299], ["O", "4a", 0.1513, 0.4036, 0.7593], ["O", "4a", 0.1588, 0.0185, 0.1129], ["O", "4a", 0.2102, 0.2634, 0.3509], ["O", "4a", 0.2169, 0.145, 0.4622], ["O", "4a", 0.2214, 0.0731, 0.8543], ["O", "4a", 0.2175, 0.189, 0.9654], ["O", "4a", 0.2712, 0.4047, 0.6256], ["O", "4a", 0.2809, 0.4769, 0.0297], ["O", "4a", 0.3322, 0.0625, 0.7061], ["O", "4a", 0.3349, 0.2673, 0.2244], ["O", "4a", 0.333, 0.3238, 0.8841], ["O", "4a", 0.3361, 0.3656, 0.3932], ["O", "4a", 0.3518, 0.1876, 0.7809], ["O", "4a", 0.366, 0.1384, 0.272], ["O", "4a", 0.3678, 0.0184, 0.4405], ["O", "4a", 0.3987, 0.4937, 0.8577], ["O", "4a", 0.4592, 0.1411, 0.6497], ["O", "4a", 0.4586, 0.2079, 0.1436], ["O", "4a", 0.4804, 0.4495, 0.6909]], "relaxed_in": "r²SCAN", "starting_structure": "a calculated one from the Materials Project"}, "values": {"bulk_modulus_GPa": 65.6, "shear_modulus_GPa": 41.2, "young_modulus_GPa": 102, "poisson_ratio": 0.24, "elastically_stable": true, "elastic_constants_GPa": {"C11": 125, "C12": 52.8, "C13": 35.4, "C22": 118, "C23": 48.4, "C33": 87.1, "C44": 55.8, "C55": 46.5, "C66": 55.9, "C15": -20.3, "C25": 7.0, "C35": 3.2, "C46": 14.0}, "density_g_per_cm3": 4.53, "hydrostatic_bulk_modulus_GPa": 64.2, "bulk_modulus_bounds_GPa": [64.2, 67.1], "shear_modulus_bounds_GPa": [37.9, 44.6], "universal_anisotropy_index": 0.92, "bulk_over_shear_modulus": 1.59, "young_moduli_along_x_y_z_GPa": [86.8, 78.0, 65.1], "linear_compressibilities_along_x_y_z_per_TPa": [4.61, 3.14, 7.82], "longitudinal_sound_speed_km_per_s": 5.16, "transverse_sound_speed_km_per_s": 3.02, "mean_sound_speed_km_per_s": 3.34, "debye_temperature_K": 434, "minimum_lattice_thermal_conductivity_W_per_m_K": 1.2}, "ground_state": {"method": "r²SCAN", "program": "dft", "energy_above_hull_meV_per_atom": 7, "magnetic_order": "none"}, "notes_on_the_results": {"notes": ["The remaining notes are on the crystal's structure and ground state.", "The crystal lies 7 meV per atom above another structure of this formula, one from the Materials Project in space group P-1.", "The ground state's band edges weren't searched for again with spin–orbit coupling, so its gap with that may be too wide."]}, "run_times": {"this_property": ["r²SCAN relaxation in a fixed cell for the elastic constants, 9 runs (78 atoms, 3×3×3 k-mesh): from 69 s to 5.7 min (both of those: 6 steps) on 16 vCPUs, summing to 23 min."]}}